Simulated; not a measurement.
{"formula": "BaPt2Zn5", "space_group": "Immm", "property": "Bader charges", "method": {"name": "r²SCAN, with Bader's analysis of the density", "program": "our DFT code", "known_error": "In our tests on over 100 crystals, our DFT code's and VASP's mean charges of an element differed by 0.01 e in the median, and by about 0.3 e at most, in perchlorates, where our DFT code's match a calculation with all the electrons."}, "notes": ["A Bader charge is not an oxidation state: in a salt it's usually smaller, and in an alloy it also counts how the atoms share the space.", "Our own script averages the atoms' charges, and gives any maximum of the density on a bond between two like atoms of a non-metal or metalloid to those atoms.", "Electrons between the atoms, as in an electride, count as an atom's unless the density has a maximum there.", "The values leave out spin–orbit coupling."], "structure": {"cell": {"a": 4.334, "b": 7.407, "c": 10.425}, "sites": [["Ba", "2a", 0, 0, 0], ["Pt", "4j", 0.5, 0, 0.2671], ["Zn", "2d", 0.5, 0, 0.5], ["Zn", "8l", 0, 0.178, 0.3123]], "relaxed_in": "r²SCAN", "starting_structure": "a calculated one from the Alexandria database"}, "values": {"mean_charges_e": {"Ba": 1.33, "Pt": -1.36, "Zn": 0.28}, "mean_basin_volumes_Å3": {"Ba": 28.2, "Pt": 26.0, "Zn": 17.4}}, "ground_state": {"method": "r²SCAN", "program": "our DFT code", "energy_above_hull_meV_per_atom": 51, "magnetic_order": "none"}, "run_times": {"this_property": ["Our DFT code, r²SCAN single point with Bader charges (8 atoms, 540 k-points): 39 s on 4 vCPUs (AMD EPYC)."]}}